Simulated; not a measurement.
{"formula": "KCuF3", "space_group": "I4/mcm", "property": "the electronic and static permittivities, Born charges and optical vibrations at Γ", "method": {"name": "the dielectric response, starting from the crystal as relaxed in revPBE+D3", "program": "our DFT code", "run_in": "revPBE+D3", "as_run": ["Our DFT code calculated the response to a field and the vibrations at Γ by perturbation theory in revPBE+D3, for the relaxed crystal, in its magnetic order and averaged over that order's domains."], "by_quantity": ["birefringence: revPBE+D3, of the electrons alone, at long wavelengths; in size", "refractive index: revPBE+D3, of the electrons alone, at long wavelengths"], "in_general": "Perturbation theory gives the electronic permittivity and, except in most magnets, the Born charges. Where it can't take the ground state's functional, another stands in. Harmonic vibrations give the ions' part. Against measurements, r²SCAN's electronic permittivity was typically 5% off (HSE06's 2%), at worst 31% high or 66% low, and the top frequency 3%. Across 120 crystals, r²SCAN's static permittivity was typically 4% off below 20, and 21% above. Our DFT code gives the electrons' response and force constants. A repeat uses VASP. Our own scripts take slopes where runs give only forces or Berry phases, impose symmetry and sum rules, find the modes, and apply Gonze and Lee's formulas.", "caveats": ["In our tests r²SCAN's ε∞ was 7% above measurement in GaAs, but 29% in Cu₂O, whose band edge has d states."]}, "notes": ["Our DFT code calculated the response to a field and the vibrations at Γ by perturbation theory in revPBE+D3, for the relaxed crystal, in its magnetic order and averaged over that order's domains."], "caution": "Some of these results are doubtful; see the notes after them.", "values": {"electronic_permittivity": 9.21, "static_permittivity": 13.7, "refractive_index": 3.034, "birefringence": 0.017, "lowest_optical_vibration_at_Γ_in_cm⁻¹": 49, "highest_vibration_at_Γ_without_the_longitudinal_shift_in_cm⁻¹": 453, "highest_vibration_at_Γ_with_the_longitudinal_shift_in_cm⁻¹": 468}, "structure": {"cell": {"a": 5.95, "c": 7.946}, "sites": [["K", "4a", 0, 0, 0.25], ["Cu", "4d", 0, 0.5, 0], ["F", "4b", 0, 0.5, 0.25], ["F", "8h", 0.2281, 0.7281, 0]], "relaxed_in": "revPBE+D3", "starting_structure": "a measured one from the Crystallography Open Database"}, "notes_on_the_results": {"notes": ["Electronic permittivity ε∞, with the ions held: 9.24 in the plane of a and b and 9.14 along c, with a mean of 9.21. Well below the gap and above the vibrations, the mean gives a refractive index of 3.034, and the birefringence is 0.017, with the lower index for a field along c. In revPBE+D3, whose gaps are usually too narrow, the least direct gap is only 0.47 eV, so the index and the figures that follow from it may be too large. In our tests r²SCAN's ε∞ was 7% above measurement in GaAs, but 29% in Cu₂O, whose band edge has d states.", "Born charges in e, as means over directions: K +1.22, Cu +2.00 (principal values +1.07, +2.36 and +2.57), F1 −1.05 (principal values −2.00, −0.58 and −0.58), F2 −1.08 (principal values −1.65, −0.82 and −0.78).", "Static permittivity, with the ions free and the cell held: 13.8 in the plane of a and b and 13.6 along c, with a mean of 13.7. Of the 4.49 that the ions add to the mean, 1.73 comes from the vibration at 119 cm⁻¹ (kinetic energy 73% K, 15% F and 12% Cu), 0.69 from that at 119 cm⁻¹ (75% K and 15% Cu) and 0.55 from that at 181 cm⁻¹ (56% F and 44% Cu). The polar vibrations' mean frequency, weighted by what each adds and taken over inverse squares, is 147 cm⁻¹.", "Optical vibrations at Γ, without the longitudinal shift, run from 49 to 453 cm⁻¹, and number 27. The lowest one's kinetic energy is 99% F, and the highest one's 69% F and 31% Cu. With the field that a long polar wave brings, the highest frequency in any direction is 468 cm⁻¹."], "on_the_method": {"caveats": ["In revPBE+D3, whose gaps are usually too narrow, the least direct gap is only 0.47 eV, so the index and the figures that follow from it may be too large."]}}, "run_times": {"this_calculation": ["Our DFT code, revPBE+D3 DFPT Γ-point phonons, permittivity and Born charges with their ground state (20 atoms, 150 k-points, 600-point k-mesh for the field's response in a reduced basis, spin-polarised): 31 min on 16 vCPUs (AMD EPYC)."]}}